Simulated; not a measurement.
{"series": "Core levels after adsorption of the compounds MF6 on amorphous InGaZnO₄ with 6.9 OH per nm²", "what_changes": "the central atom M", "about": "These values are gathered from the members' own records, and the series may have further members that aren't given here. A pair of members is compared in the methods that have both. The methods disagree on it if two put it in opposite orders, each by more than any stated margin, and it's otherwise too close to tell if one is within that margin. Signs are counted likewise. A percentage is null where the mean size is within the margin. Agreement between methods doesn't show that they're right.", "quantities": [{"quantity": "shift of the named atom's line from the free molecule's, in eV", "methods_and_checks": ["Plane-wave PAW DFT in VASP 6.6.1, as the difference of total energies with and without a core hole, corrected on a surface for the hole's periodic images. Each functional takes the same structure, which r²SCAN+rVV10 in our DFT code relaxed, mostly from a learned potential's proposal. Each element's binding energies are tied to one measured line, so the functionals' agreement on their size shows little, and it's their changes between members that test them. The runs have a frozen core, and on our test molecules r²SCAN's 2p shifts of Al, Si, P and S were on average 6 to 7% larger than all-electron PySCF's, by up to 0.6 eV, and some metals' were off by as large a share or more. A small shift whose initial- and final-state parts nearly cancel can be off by a larger one. A member with unlike atoms of an element gives the sort that its note names. Unless the quantity names an element, that atom can be of another element from one member to the next, as the one that binds comes first. Outside metals each face has its own zero, its vacuum level, so a change of binding energy between faces includes that of their potentials, and spectra wouldn't show it as it stands. Members can differ in their site and coverage, and their own records have the known errors."], "members": [{"member": "MoF6", "note": "3d5/2 of Mo in MoF6, bonded to 6 F, and to O of the surface; counted from free MoF6's Mo bonded to 6 F; its own record has a doubt; its sort is unchecked against measurements. Its energy was slow to settle, probably as electrons drifted into a level that the hole pulls down, so every functional's value may include some or all of that transfer. Its values, but for PBEsol's, are from a second start, which stops sooner, with less transfer of electrons, and where a transfer is real the first may be the better.", "r²SCAN": -4.78, "HSE06": -4.78, "PBEsol": -4.71}, {"member": "WF6", "note": "4f7/2 of W in WF6, bonded to 6 F, and to O of the surface; counted from free WF6's W bonded to 6 F; its own record has a doubt; its sort is unchecked against measurements. Its energy was slow to settle, probably as electrons drifted into a level that the hole pulls down, so every functional's value may include some or all of that transfer.", "r²SCAN": -4.26, "HSE06": -4.17, "PBEsol": -4.14}], "agreement": {"margin": 0.1, "all methods": {"on_each_member's_sign": {"agree": 2, "disagree": 0}, "on_each_pair's_order": {"agree": 1, "disagree": 0}}, "HSE06 against r²SCAN": {"on_each_member's_sign": {"agree": 2, "disagree": 0}, "on_each_pair's_order": {"agree": 1, "disagree": 0}, "mean_difference": 0.045, "mean_absolute_difference_as_percent_of_the_mean_size": 1.0, "mean_absolute_difference_in_changes_between_members_as_percent_of_their_mean_size": 17.3}, "PBEsol against r²SCAN": {"on_each_member's_sign": {"agree": 2, "disagree": 0}, "on_each_pair's_order": {"agree": 1, "disagree": 0}, "mean_difference": 0.095, "mean_absolute_difference_as_percent_of_the_mean_size": 2.1, "mean_absolute_difference_in_changes_between_members_as_percent_of_their_mean_size": 9.6}}}, {"quantity": "F 1s binding energy from the clean face's vacuum level, in eV", "methods_and_checks": ["Plane-wave PAW DFT in VASP 6.6.1, as the difference of total energies with and without a core hole, corrected on a surface for the hole's periodic images. Each functional takes the same structure, which r²SCAN+rVV10 in our DFT code relaxed, mostly from a learned potential's proposal. Each element's binding energies are tied to one measured line, so the functionals' agreement on their size shows little, and it's their changes between members that test them. The runs have a frozen core, and on our test molecules r²SCAN's 2p shifts of Al, Si, P and S were on average 6 to 7% larger than all-electron PySCF's, by up to 0.6 eV, and some metals' were off by as large a share or more. A small shift whose initial- and final-state parts nearly cancel can be off by a larger one. A member with unlike atoms of an element gives the sort that its note names. Unless the quantity names an element, that atom can be of another element from one member to the next, as the one that binds comes first. Outside metals each face has its own zero, its vacuum level, so a change of binding energy between faces includes that of their potentials, and spectra wouldn't show it as it stands. Members can differ in their site and coverage, and their own records have the known errors."], "members": [{"member": "MoF6", "note": "1s of F in MoF6, bonded to Mo, and to In of the surface; its sort is unchecked against measurements", "r²SCAN": 689.41, "HSE06": 689.45, "PBEsol": 689.3}, {"member": "WF6", "note": "1s of F in WF6, bonded to W, and to In of the surface; its sort is unchecked against measurements", "r²SCAN": 689.79, "HSE06": 689.83, "PBEsol": 689.68}], "agreement": {"margin": 0.1, "all methods": {"on_each_member's_sign": {"agree": 2, "disagree": 0}, "on_each_pair's_order": {"agree": 1, "disagree": 0}}, "HSE06 against r²SCAN": {"on_each_member's_sign": {"agree": 2, "disagree": 0}, "on_each_pair's_order": {"agree": 1, "disagree": 0}, "mean_difference": 0.04, "mean_absolute_difference_as_percent_of_the_mean_size": 0.0, "mean_absolute_difference_in_changes_between_members_as_percent_of_their_mean_size": 0.0}, "PBEsol against r²SCAN": {"on_each_member's_sign": {"agree": 2, "disagree": 0}, "on_each_pair's_order": {"agree": 1, "disagree": 0}, "mean_difference": -0.11, "mean_absolute_difference_as_percent_of_the_mean_size": 0.0, "mean_absolute_difference_in_changes_between_members_as_percent_of_their_mean_size": 0.0}}}, {"quantity": "shift from the substrate's own line, of a surface atom that the species has changed, in eV", "methods_and_checks": ["Plane-wave PAW DFT in VASP 6.6.1, as the difference of total energies with and without a core hole, corrected on a surface for the hole's periodic images. Each functional takes the same structure, which r²SCAN+rVV10 in our DFT code relaxed, mostly from a learned potential's proposal. Each element's binding energies are tied to one measured line, so the functionals' agreement on their size shows little, and it's their changes between members that test them. The runs have a frozen core, and on our test molecules r²SCAN's 2p shifts of Al, Si, P and S were on average 6 to 7% larger than all-electron PySCF's, by up to 0.6 eV, and some metals' were off by as large a share or more. A small shift whose initial- and final-state parts nearly cancel can be off by a larger one. A member with unlike atoms of an element gives the sort that its note names. Unless the quantity names an element, that atom can be of another element from one member to the next, as the one that binds comes first. Outside metals each face has its own zero, its vacuum level, so a change of binding energy between faces includes that of their potentials, and spectra wouldn't show it as it stands. Members can differ in their site and coverage, and their own records have the known errors."], "members": [{"member": "MoF6", "note": "3d5/2 of surface In bonded to 4 O, and to 2 F of the species; its sort is unchecked against measurements", "r²SCAN": 0.74, "HSE06": 0.79, "PBEsol": 0.7}, {"member": "WF6", "note": "3d5/2 of surface In bonded to 4 O, and to 2 F of the species; its sort is unchecked against measurements", "r²SCAN": 0.8, "HSE06": 0.85, "PBEsol": 0.75}], "agreement": {"margin": 0.1, "all methods": {"on_each_member's_sign": {"agree": 2, "disagree": 0}, "on_each_pair's_order": {"agree": 0, "disagree": 0, "too_close_to_tell": 1}}, "HSE06 against r²SCAN": {"on_each_member's_sign": {"agree": 2, "disagree": 0}, "on_each_pair's_order": {"agree": 0, "disagree": 0, "too_close_to_tell": 1}, "mean_difference": 0.05, "mean_absolute_difference_as_percent_of_the_mean_size": 6.5, "mean_absolute_difference_in_changes_between_members_as_percent_of_their_mean_size": null}, "PBEsol against r²SCAN": {"on_each_member's_sign": {"agree": 2, "disagree": 0}, "on_each_pair's_order": {"agree": 0, "disagree": 0, "too_close_to_tell": 1}, "mean_difference": -0.045, "mean_absolute_difference_as_percent_of_the_mean_size": 5.8, "mean_absolute_difference_in_changes_between_members_as_percent_of_their_mean_size": null}}}]}